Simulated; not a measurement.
{"formula": "K2CaNpTe4", "space_group": "P2/m", "property": "relaxed structure and formation energy", "method": {"name": "r²SCAN+rVV10", "program": "dft", "known_error": "On compounds of Pa to Cm in our tests, with or without rVV10, it missed over 50 measured formation enthalpies by 0.07 to 0.08 eV per atom and 147 volumes by 2.2% on average. Its competing phases and elements may have used any of our builds."}, "notes": ["A learned potential took the relaxation's first steps, and DFT finished it. No distortion of lower symmetry was looked for, except any that an order of spins or orbitals brings, so the crystal may be unstable against one.", "The values with spin–orbit coupling rest on a further run, with no atom moved and the spins started along c. All the others leave it out. With Pa to Cm we haven't tested the coupling's effect on the formation energy against measurement, and it can differ much between functionals and between programs.", "In our tests the cohesive energies of Th to Cm missed by up to 1 eV per atom.", "A label such as K1 counts that element's sites, in the structure's order.", "The formation energy is relative to bcc K, fcc Ca, α-Np and trigonal Te.", "Our list of phases has no other structure of this formula, so none was compared.", "A partly filled 5f shell has several states in r²SCAN, and a calculation can end in one that is up to 0.1 eV per atom above the lowest, with another gap and another ranking of the magnetic orders.", "The moments on neptunium are the spins alone, without the orbital moment, which opposes the spin and is usually as large or larger. The real moments on neptunium, and their order, may be quite different, or they may vanish.", "Neptunium has no stable isotope, so this crystal is radioactive.", "Its gap is called direct or indirect in the zone of the magnetic cell, which is 4 times as large as the crystal's primitive cell and folds its bands.", "With moments on an open 5f shell, the gap in r²SCAN+rVV10 was typically one to two thirds of HSE06's in our tests, both without spin–orbit coupling, which may narrow them.", "With spin–orbit coupling a gap in r²SCAN+rVV10 is usually too narrow, so it needn't be nearer the real one than the gap without.", "r²SCAN+rVV10 can choose the wrong magnetic order, or give one to a crystal that really has none."], "caution": "Some of these results are doubtful; see the notes after them.", "structure": {"cell": {"a": 7.827, "b": 4.556, "c": 8.465, "beta": 107.81}, "sites": [["K", "1a", 0, 0, 0], ["K", "1e", 0.5, 0.5, 0], ["Ca", "1f", 0, 0.5, 0.5], ["Np", "1g", 0.5, 0, 0.5], ["Te", "2m", 0.2502, 0, 0.712], ["Te", "2n", 0.2712, 0.5, 0.2883]], "relaxed_in": "r²SCAN+rVV10", "before_relaxation": {"source": "a calculated one from the Alexandria database", "space_group": "P2/m", "cell": {"a": 7.9, "b": 4.602, "c": 8.586, "beta": 107.82}, "sites": [["K", "1a", 0, 0, 0], ["K", "1e", 0.5, 0.5, 0], ["Ca", "1f", 0, 0.5, 0.5], ["Np", "1g", 0.5, 0, 0.5], ["Te", "2m", 0.2498, 0, 0.7088], ["Te", "2n", 0.2749, 0.5, 0.293]]}}, "values": {"formation_energy_eV_per_atom": -1.437, "energy_above_hull_meV_per_atom": 16, "cohesive_energy_eV_per_atom": 3.81, "band_gap_eV": 0.82, "gap_is_direct": true, "least_direct_gap_eV": 0.82, "density_g_per_cm3": 5.0, "volume_Å3_per_atom": 35.92, "magnetic_order": "antiferromagnetic", "kind_of_order_is_decided_in_this_method": true, "net_moment_μB_per_formula_unit": 0.0, "formation_energy_with_spin_orbit_eV_per_atom": -1.429, "band_gap_with_spin_orbit_eV": 0.7, "dimensions_of_bonding": 3, "is_polar": false, "nearest_neighbours_Å": {"Np–Te": 3.03, "Ca–Te": 3.17, "K–Te": 3.44}, "neighbours": {"K1": "6 Te (4 at 3.53 and 2 at 3.56 Å) [KTe₆ octahedron, angles 80 to 100°]", "K2": "6 Te (2 at 3.44 and 4 at 3.47 Å) [KTe₆ octahedron, angles 79 to 101°]", "Ca": "6 Te (2 at 3.17 and 4 at 3.18 Å) [CaTe₆ octahedron, angles 85 to 95°]", "Np": "6 Te (2 at 3.03 and 4 at 3.11 Å) [NpTe₆ octahedron, angles 86 to 94°]", "Te1": "1 Np at 3.03 Å, 2 Ca at 3.18 Å and 3 K (2 at 3.47 and 1 at 3.56 Å)", "Te2": "2 Np at 3.11 Å, 1 Ca at 3.17 Å and 3 K (1 at 3.44 and 2 at 3.53 Å)"}, "lowest_mixture_of_other_formulas": [{"formula": "KNpTe2", "space_group": "R-3m", "share_of_atoms": 0.5, "formation_energy_eV_per_atom": -1.435, "structure_is_from": "Alexandria"}, {"formula": "CaTe", "space_group": "Fm-3m", "share_of_atoms": 0.25, "formation_energy_eV_per_atom": -1.927, "structure_is_from": "the Materials Project"}, {"formula": "K2Te2", "space_group": "Pbam", "share_of_atoms": 0.25, "formation_energy_eV_per_atom": -1.014, "structure_is_by_analogy": true}], "energy_above_that_mixture_meV_per_atom": 16}, "notes_on_the_results": {"notes": ["The hull is built from a list of measured and predicted phases of these elements, in the same method. Most of those were relaxed by a learned potential and then loosely by DFT, which in a few left the potential's cell as it was. Where a further search of such a phase's structure and magnetic order ended lower and lowers the hull, that result counts.", "Through its 6 Te, Ca shares edges with 2 Ca and 4 Np. Through its 6 Te, Np shares edges with 4 Ca and 2 Np. That count leaves out K.", "Spin–orbit coupling changes the gap by at most a third, and on average narrows the direct gaps by under a third of the least one, so the bands are taken not to be inverted by it. Its band edges weren't searched for again with spin–orbit coupling, so its gap with that may be too wide."]}, "run_times": {"relaxation_and_ground_state": ["The learned potential PET-OMat, first guess at the structure, which DFT may not use (8 atoms): 11 s on 4 vCPUs (Intel Xeon).", "r²SCAN+rVV10 single point, 3 runs (8 atoms, spin-polarised): from 67 s (32 k-points) to 84 s (72 k-points, light settings) on 4 vCPUs (Intel Xeon), summing to 3.7 min.", "r²SCAN+rVV10 single point, 17 runs (spin-polarised): from 21 s (8 atoms, 80 k-points, light settings) to 7.4 min (32 atoms, 24 k-points, light settings) on 16 vCPUs (Intel Xeon), summing to 20 min.", "r²SCAN+rVV10 relaxation, 5 runs (spin-polarised): from 76 s (8 atoms, 140 k-points, 2 steps) to 17 min (32 atoms, 40 k-points, 2 steps) on 16 vCPUs, summing to 39 min.", "r²SCAN+rVV10 single point with band energies, 2 runs (32 atoms, 40 k-points, spin-polarised): 11 min (bands at 106 k-points) and 16 min (bands at 15 k-points) on 32 vCPUs.", "r²SCAN+rVV10 single point with band energies (32 atoms, 12 k-points, bands at 12 k-points, spin-polarised): 15 min on 16 vCPUs (Intel Xeon).", "r²SCAN+rVV10+SOC single point with band energies (32 atoms, 12 k-points, bands at 12 k-points): 37 min on 16 vCPUs (Intel Xeon).", "Together these used 44 vCPU-hours."]}}